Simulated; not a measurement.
{"formula": "KBr", "space_group": "Fm-3m", "property": "the electronic and static permittivities, Born charges and optical vibrations at Γ", "method": {"name": "the dielectric response, starting from the crystal as relaxed in RPBE", "program": "our DFT code", "run_in": "RPBE", "as_run": ["Our DFT code calculated the response to a field and the vibrations at Γ by perturbation theory in RPBE, for the relaxed crystal."], "by_quantity": ["birefringence: RPBE, of the electrons alone, at long wavelengths; in size", "refractive index: RPBE, of the electrons alone, at long wavelengths"], "in_general": "Perturbation theory gives the electronic permittivity and, except in most magnets, the Born charges. Where it can't take the ground state's functional, another stands in. Harmonic vibrations give the ions' part. Against measurements, r²SCAN's electronic permittivity was typically 5% off (HSE06's 2%), at worst 31% high or 66% low, and the top frequency 3%. Across 120 crystals, r²SCAN's static permittivity was typically 4% off below 20, and 21% above. Our DFT code gives the electrons' response and force constants. A repeat uses VASP. Our own scripts take slopes where runs give only forces or Berry phases, impose symmetry and sum rules, find the modes, and apply Gonze and Lee's formulas."}, "notes": ["Our DFT code calculated the response to a field and the vibrations at Γ by perturbation theory in RPBE, for the relaxed crystal."], "values": {"electronic_permittivity": 2.34, "static_permittivity": 6.7, "refractive_index": 1.53, "birefringence": 0, "lowest_optical_vibration_at_Γ_in_cm⁻¹": 83, "highest_vibration_at_Γ_without_the_longitudinal_shift_in_cm⁻¹": 83, "highest_vibration_at_Γ_with_the_longitudinal_shift_in_cm⁻¹": 140}, "structure": {"cell": {"a": 6.924}, "sites": [["K", "4a", 0, 0, 0], ["Br", "4b", 0.5, 0.5, 0.5]], "relaxed_in": "RPBE", "starting_structure": "a measured one from the Crystallography Open Database"}, "notes_on_the_results": {"notes": ["Electronic permittivity ε∞, with the ions held: 2.34. Well below the gap and above the vibrations, the mean gives a refractive index of 1.530.", "Born charges in e, as means over directions: K +1.15, Br −1.15.", "Static permittivity, with the ions free and the cell held: 6.72. The ions' part comes from the vibration at 83 cm⁻¹, whose kinetic energy is 67% K and 33% Br.", "Optical vibrations at Γ, without the longitudinal shift, in cm⁻¹: 83* (×3). Those marked * are infrared-active. With the field that a long polar wave brings, the highest frequency in any direction is 140 cm⁻¹."]}, "run_times": {"this_calculation": ["Our DFT code, RPBE DFPT Γ-point phonons, permittivity and Born charges with their ground state (2 atoms, 5×5×5 k-mesh, 6×6×6 k-mesh for the field's response in a reduced basis): 8 s on 4 vCPUs (Intel Xeon)."]}}